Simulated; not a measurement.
{"formula": "C6H5IO", "space_group": "P2_12_12_1", "property": "band gap", "method": {"name": "HSE06, without phonons or spin–orbit coupling, but for the values that name the coupling", "program": "dft", "known_error": "In our tests on crystals of molecules or rare-gas atoms, HSE06's gap was 2 to 4.6 eV narrower than our G₀W₀'s and 3.8 narrower than one measured band gap, though 0.3 above one edge of absorption."}, "notes": ["HSE06's band edges were sought on its k-mesh, at points where the ground state's bands lie at or near their edges, and where its own levels pointed to a narrower gap. So a place that symmetry doesn't fix is usually taken from those bands, and is only rough.", "The change that spin–orbit coupling makes to the gap is from HSE06 made self-consistent with it.", "Coordinates of k are in the reciprocal axes of the conventional cell."], "values": {"band_gap_eV": 4.48, "gap_type": "indirect", "valence_top_at": "zone-boundary point k = (0.5, 0.5, 0)", "conduction_bottom_at": "near k = (0, 0.39, 0)", "least_direct_gap_eV": 4.61, "least_direct_gap_at": "near k = (0.45, 0, 0)", "band_gap_with_spin_orbit_eV": 4.43, "least_direct_gap_with_spin_orbit_eV": 4.55}, "structure": {"cell": {"a": 4.567, "b": 9.433, "c": 14.515}, "sites": [["C", "4a", 0.015, 0.3122, 0.1563], ["C", "4a", 0.0855, 0.5587, 0.0537], ["C", "4a", 0.0974, 0.0608, 0.3693], ["C", "4a", 0.1276, 0.9364, 0.319], ["C", "4a", 0.2007, 0.3144, 0.0804], ["C", "4a", 0.238, 0.4369, 0.0289], ["H", "4a", 0.013, 0.7161, 0.3039], ["H", "4a", 0.0483, 0.24, 0.4944], ["H", "4a", 0.1188, 0.5605, 0.4693], ["H", "4a", 0.2099, 0.1574, 0.3497], ["H", "4a", 0.1819, 0.781, 0.5612], ["O", "4a", 0.1236, 0.6769, 0.0001], ["I", "4a", 0.1263, 0.0645, 0.6966]], "relaxed_in": "r²SCAN+rVV10", "starting_structure": "a measured one from the Crystallography Open Database"}, "ground_state": {"method": "r²SCAN+rVV10", "program": "dft", "energy_above_hull_meV_per_atom": 210, "band_gap_eV": 3.72, "band_gap_with_spin_orbit_eV": 3.67, "magnetic_order": "none"}, "notes_on_the_results": {"notes": ["The remaining notes are on the crystal's structure and ground state.", "Its volume ends 5% smaller than in the measured structure from which it began. The calculation leaves out thermal and zero-point expansion."]}, "run_times": {"this_property": ["HSE06 single point with band energies, 2 runs (52 atoms): 39 s (6 k-points, bands at 3 k-points) and 77 s (8 k-points, bands at 7 k-points) on 16 vCPUs (Intel Xeon).", "HSE06+SOC single point with band energies (52 atoms, 6 k-points, bands at 3 k-points): 2.4 min on 32 vCPUs (Intel Xeon).", "Together these used 1.8 vCPU-hours."]}}